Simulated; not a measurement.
{"formula": "Sr2AcNpN4", "space_group": "P2/m", "property": "relaxed structure and formation energy", "method": {"name": "r²SCAN", "program": "dft", "known_error": "On compounds of Pa to Cm in our tests, with or without rVV10, it missed over 50 measured formation enthalpies by 0.07 to 0.08 eV per atom and 147 volumes by 2.2% on average."}, "notes": ["A learned potential took the relaxation's first steps, and DFT finished it. No distortion of lower symmetry was looked for, except any that an order of spins or orbitals brings, so the crystal may be unstable against one.", "The values with spin–orbit coupling rest on a further run, with no atom moved and the spins started along c. All the others leave it out. With Pa to Cm we haven't tested the coupling's effect on the formation energy against measurement, and it can differ much between functionals and between programs.", "The hull is built from a list of measured and predicted phases of these elements, in the same method. Most of those were relaxed by a learned potential and then loosely by DFT, which in a few left the potential's cell as it was.", "In our tests the cohesive energies of Th to Cm missed by up to 1 eV per atom.", "A label such as Sr1 counts that element's sites, in the structure's order.", "The formation energy is relative to fcc Sr (ferromagnetic in r²SCAN, unlike the real metal; the moments lower that metal by about 8 meV per Sr atom), fcc Ac, α-Np and N₂ molecules.", "Our list of phases has no other structure of this formula, so none was compared.", "A partly filled 5f shell has several states in r²SCAN, and a calculation can end in one that is up to 0.1 eV per atom above the lowest, with another gap and another ranking of the magnetic orders.", "The moments on neptunium are the spins alone, without the orbital moment, which opposes the spin and is usually as large or larger. The real moments on neptunium, and their order, may be quite different, or they may vanish.", "Actinium and neptunium have no stable isotopes, so this crystal is radioactive.", "Its two gaps alone don't show whether spin–orbit coupling has inverted the bands.", "With spin–orbit coupling a gap in r²SCAN is usually too narrow, unless the bands are inverted, so it needn't be nearer the real one than the gap without.", "r²SCAN can choose the wrong magnetic order, or give one to a crystal that really has none."], "values": {"formation_energy_eV_per_atom": -1.224, "energy_above_hull_meV_per_atom": 55, "cohesive_energy_eV_per_atom": 5.05, "band_gap_eV": 0.35, "gap_is_direct": false, "least_direct_gap_eV": 0.46, "density_g_per_cm3": 7.96, "volume_Å3_per_atom": 18.13, "magnetic_order": "antiferromagnetic", "kind_of_order_is_decided_in_this_method": true, "net_moment_μB_per_formula_unit": 0.0, "formation_energy_with_spin_orbit_eV_per_atom": -1.239, "band_gap_with_spin_orbit_eV": 0.18, "dimensions_of_bonding": 3, "is_polar": false, "nearest_neighbours_Å": {"Np–N": 2.11, "Ac–N": 2.6, "Sr–N": 2.66}, "neighbours": {"Sr1": "6 N (4 at 2.75 and 2 at 3.14 Å) [SrN₆ octahedron, uneven bonds, angles 86 to 94°]", "Sr2": "6 N (2 at 2.66 and 4 at 2.70 Å) [SrN₆ octahedron, angles 77 to 103°]", "Ac": "6 N (2 at 2.60 and 4 at 2.66 Å), 6 Sr at 3.70 Å, 4 Np at 3.73 Å and 2 Ac at 3.73 Å [AcN₆ octahedron, angles 76 to 104°]", "Np": "6 N (2 at 2.11 and 4 at 2.51 Å, the nearest two 180° apart), 6 Sr at 3.70 Å, 4 Ac at 3.73 Å and 2 Np at 3.73 Å [NpN₆ octahedron, uneven bonds, angles 84 to 96°]", "N1": "1 Np at 2.11 Å, 2 Ac at 2.66 Å and 3 Sr (2 at 2.70 and 1 at 3.14 Å)", "N2": "2 Np at 2.51 Å, 1 Ac at 2.60 Å and 3 Sr (1 at 2.66 and 2 at 2.75 Å)"}, "shortest_distances_of_other_pairs_Å": {"Sr–Sr": 3.73}, "lowest_mixture_of_other_formulas": [{"formula": "Sr2NpN3", "space_group": "C2/c", "share_of_atoms": 0.75, "formation_energy_eV_per_atom": -1.275, "structure_is_by_analogy": true}, {"formula": "AcN", "space_group": "P6_3mc", "share_of_atoms": 0.25, "formation_energy_eV_per_atom": -1.291, "structure_is_from": "the Materials Project"}], "energy_above_that_mixture_meV_per_atom": 55}, "structure": {"cell": {"a": 6.384, "b": 3.733, "c": 6.463, "beta": 109.69}, "sites": [["Sr", "1a", 0, 0, 0], ["Sr", "1f", 0, 0.5, 0.5], ["Ac", "1e", 0.5, 0.5, 0], ["Np", "1g", 0.5, 0, 0.5], ["N", "2m", 0.3036, 0, 0.7059], ["N", "2n", 0.2761, 0.5, 0.2693]], "relaxed_in": "r²SCAN", "before_relaxation": {"source": "a calculated one from the Alexandria database", "space_group": "P2/m", "cell": {"a": 6.419, "b": 3.704, "c": 6.496, "beta": 110.32}, "sites": [["Sr", "1a", 0, 0, 0], ["Sr", "1f", 0, 0.5, 0.5], ["Ac", "1e", 0.5, 0.5, 0], ["Np", "1g", 0.5, 0, 0.5], ["N", "2m", 0.3046, 0, 0.7056], ["N", "2n", 0.2885, 0.5, 0.2825]]}}, "notes_on_the_results": {"notes": ["Through its 6 N, Sr1 shares edges with 6 Sr, 4 Ac and 2 Np, and corners with 6 Np. Through its 6 N, Sr2 shares edges with 6 Sr, 2 Ac and 4 Np, and corners with 6 Ac. Through its 6 N, Ac shares edges with 6 Sr, 2 Ac and 4 Np, and corners with 6 Sr. Through its 6 N, Np shares edges with 6 Sr, 4 Ac and 2 Np, and corners with 6 Sr.", "Its gap is called direct or indirect in the zone of the magnetic cell, which is twice as large as the crystal's primitive cell and folds its bands. r²SCAN puts the filled 5f levels of neptunium too high and the empty ones too low, so the real gap may be much wider than r²SCAN's."]}, "run_times": {"relaxation_and_ground_state": ["The learned potential PET-OMat, first guess at the structure, which DFT may not use (8 atoms): 9 s on 4 vCPUs (AMD EPYC).", "r²SCAN single point, 16 runs: from 21 s (8 atoms, 80 k-points, light settings) to 2.6 min (8 atoms, 250 k-points, spin-polarised) on 4 vCPUs (Intel Xeon), summing to 15 min.", "r²SCAN single point, 21 runs (spin-polarised): from 15 s (16 atoms, 48 k-points, light settings) to 3.3 min (32 atoms, 20 k-points, light settings) on 16 vCPUs, summing to 20 min.", "r²SCAN relaxation (8 atoms, 250 k-points, spin-polarised, 10 steps): 3.2 min on 16 vCPUs (Intel Xeon).", "r²SCAN single point with band energies, 4 runs (16 atoms, spin-polarised): from 30 s (40 k-points, bands at 11 k-points) to 93 s (144 k-points, bands at 158 k-points) on 16 vCPUs (Intel Xeon), summing to 3.9 min.", "r²SCAN+SOC single point with band energies, 2 runs (16 atoms, 40 k-points): 4.4 min (bands at 11 k-points) and 11 min (with a search for the band edges over many further k-points) on 16 vCPUs (Intel Xeon).", "Together these used 12 vCPU-hours."]}}